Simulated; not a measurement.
{"formula": "Cs2Ga2As2O7", "space_group": "Imm2", "property": "relaxed structure and formation energy", "method": {"name": "r²SCAN", "program": "dft", "known_error": "On oxides and halides in our tests, it missed measured formation enthalpies by 0.07 eV per atom and volumes by 1% on average. Its competing phases and elements may have used any of our builds. Put on one zero, their energies agreed within 0.13 meV per atom in nine of ten, but about one magnetic run in fifty ended in another state."}, "notes": ["A learned potential took the relaxation's first steps, and DFT finished it. No distortion of lower symmetry was looked for, except any that an order of spins or orbitals brings, so the crystal may be unstable against one.", "The hull is built from a list of measured and predicted phases of these elements, in the same method. Most of those were relaxed by a learned potential and then loosely by DFT, which in a few left the potential's cell as it was.", "A label such as Cs1 counts that element's sites, in the structure's order.", "The formation energy is relative to bcc Cs, α-Ga, black As (not its usual form) and O₂ molecules.", "Our list of phases has no other structure of this formula, so none was compared.", "The gap in r²SCAN is typically 20 to 30% too narrow, by our tests."], "values": {"formation_energy_eV_per_atom": -1.843, "energy_above_hull_meV_per_atom": 0, "cohesive_energy_eV_per_atom": 4.36, "band_gap_eV": 4.1, "gap_is_direct": false, "least_direct_gap_eV": 4.17, "density_g_per_cm3": 4.33, "volume_Å3_per_atom": 19.66, "magnetic_order": "none", "dimensions_of_bonding": 3, "is_polar": true, "nearest_neighbours_Å": {"As–O": 1.77, "Ga–O": 1.8, "Cs–O": 2.95}, "neighbours": {"Cs1": "5 O (1 at 2.95 and 4 at 3.10 Å), 6 As (2 at 3.85 and 4 at 4.07 Å) and 2 Ga at 4.01 Å [2 more O at 3.83 Å]", "Cs2": "8 O (4 at 3.21 and 4 at 3.33 Å)", "Ga": "4 O (1 at 1.80 and 3 at 1.85 Å) [GaO₄ tetrahedron, angles 103 to 113°]", "As": "3 O at 1.77 Å and 5 Cs (1 at 3.85, 2 at 4.07 and 2 at 4.14 Å)", "O1": "2 Ga at 1.80 Å (134° apart) and 1 Cs at 2.95 Å", "O2 and O3": "1 As at 1.77 Å, 1 Ga at 1.85 Å (As–O–Ga 124 to 126°) and 2 Cs at 3.10 to 3.33 Å"}, "shortest_distances_of_other_pairs_Å": {"Ga–Ga": 3.32, "Cs–Ga": 3.92}, "lowest_mixture_of_other_formulas": [{"formula": "CsAsO2", "space_group": "Pbcm", "share_of_atoms": 0.615, "formation_energy_eV_per_atom": -1.622, "structure_is_by_analogy": true}, {"formula": "Ga2O3", "space_group": "C2/m", "share_of_atoms": 0.385, "formation_energy_eV_per_atom": -2.087, "structure_is_from": "the Materials Project"}], "energy_above_that_mixture_meV_per_atom": -42}, "structure": {"cell": {"a": 5.556, "b": 10.225, "c": 8.997}, "sites": [["Cs", "2a", 0, 0, 0], ["Cs", "2b", 0, 0.5, 0.152], ["Ga", "4d", 0, 0.1623, 0.4062], ["As", "4d", 0, 0.2917, 0.7297], ["O", "2a", 0, 0, 0.3278], ["O", "4d", 0, 0.1538, 0.6112], ["O", "8e", 0.2387, 0.2385, 0.846]], "relaxed_in": "r²SCAN", "before_relaxation": {"source": "a calculated one, made by putting other elements into a structure from the Materials Project or the Crystallography Open Database and relaxing it with the learned potential PET-OMat", "space_group": "Imm2", "cell": {"a": 5.635, "b": 10.282, "c": 9.167}, "sites": [["Cs", "2a", 0, 0, 0], ["Cs", "2b", 0, 0.5, 0.1475], ["Ga", "4d", 0, 0.1631, 0.4041], ["As", "4d", 0, 0.2914, 0.7294], ["O", "2a", 0, 0, 0.3236], ["O", "4d", 0, 0.1537, 0.6082], ["O", "8e", 0.2398, 0.2354, 0.8444]]}}, "notes_on_the_results": {"notes": ["Through its 4 O, Ga shares corners with 1 Ga (Ga–O–Ga 134°) and 3 As. Through its 3 O, As shares corners with 3 Ga. That count leaves out Cs.", "The relaxed crystal is itself among the listed phases, one from OQMD.", "No moments survive from a start with parallel spins.", "The band gap is indirect, from the zone-boundary point k = (0.5, 0, 0.5) to a point near k = (0, 0, 0.72). The least direct gap lies at a point near k = (0, 0, 0.74). Here k is in the reciprocal axes of the conventional cell."]}, "run_times": {"relaxation_and_ground_state": ["r²SCAN single point, 2 runs (13 atoms): 23 s (45 k-points, spin-polarised) and 42 s (192 k-points) on 4 vCPUs (Intel Xeon).", "r²SCAN relaxation (13 atoms, 45 k-points, 6 steps): 28 s on 4 vCPUs (Intel Xeon).", "r²SCAN single point with band energies, 3 runs (13 atoms, 45 k-points): from 24 s (bands at 25 k-points) to 31 s (bands at 51 k-points) on 4 vCPUs (Intel Xeon), summing to 80 s.", "Together these used 12 vCPU-minutes."]}}